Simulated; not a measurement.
{"formula": "Ba2Sb2O7", "space_group": "Imma", "property": "spin–orbit splittings at the band edges", "method": {"name": "r²SCAN with spin–orbit coupling", "program": "dft", "known_error": "In our tests on 11 semiconductors with no atom heavier than tellurium, r²SCAN's split-off energies were typically 5% under the measured ones (in Carrier and Wei, arXiv:cond-mat/0403409), while its gaps are usually too narrow, and its spin splittings have had only one test against measurement (Sakano et al., arXiv:1205.3005)."}, "notes": ["The bands, and so the gap, were made self-consistent with spin–orbit coupling, with no atom moved.", "The crystal has an inversion, which with time reversal keeps every level twofold, so no band's spins are split.", "Coordinates of k are in the reciprocal axes of the conventional cell.", "The remaining notes are on the crystal's structure and ground state.", "The gap in r²SCAN is typically 20 to 30% too narrow, by our tests."], "values": {"r²SCAN_gap_without_the_coupling_eV": 1.86, "r²SCAN_gap_with_the_coupling_eV": 1.87, "valence_top_at": "zone-boundary point k = (0.5, 0, 0.5)", "conduction_bottom_at": "Γ", "valence_spin_splitting_meV": 0, "valence_spin_splitting_coefficient_α_eV_Å": 0, "conduction_spin_splitting_meV": 0, "conduction_spin_splitting_coefficient_α_eV_Å": 0}, "structure": {"cell": {"a": 7.689, "b": 10.618, "c": 7.989}, "sites": [["Ba", "4a", 0, 0, 0], ["Ba", "4c", 0.25, 0.25, 0.25], ["Sb", "4b", 0, 0, 0.5], ["Sb", "4d", 0.25, 0.25, 0.75], ["O", "4e", 0, 0.25, 0.8453], ["O", "8h", 0, 0.0881, 0.2927], ["O", "16j", 0.1964, 0.1197, 0.5763]], "relaxed_in": "r²SCAN", "starting_structure": "a calculated one from the Materials Project"}, "ground_state": {"method": "r²SCAN", "program": "dft", "energy_above_hull_meV_per_atom": 19, "magnetic_order": "none"}, "notes_on_the_results": {"notes": ["Without the coupling, neither edge is a threefold level that lies clear of the other bands, so no split-off energy is given."]}, "run_times": {"this_property": ["r²SCAN+SOC single point with band energies (22 atoms, 3×3×3 k-mesh, with a search for the band edges over many further k-points): 18 s on 16 vCPUs (AMD EPYC)."]}}